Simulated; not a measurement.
{"formula": "TiAu8Al2", "space_group": "C2/m", "property": "orbital make-up of the electronic states", "method": {"name": "r²SCAN, with Löwdin's projections of the states", "program": "our DFT code", "known_error": "In our tests on 61 crystals, our DFT code and VASP agreed within 0.05 eV on a centre and 1 point on a share nine times in ten, but another choice of orbitals often changes a share by 10 to 60% of itself, and typically moves a centre by 0.1 eV, or by 0.3 for an early metal's d and 0.7 for a metal's p."}, "notes": ["Our DFT code projects the states on free atoms' orbitals, made orthogonal by Löwdin's method, and our own script averages over energy, so counts and shares are approximate.", "A shell's centre is the mean energy of the middle 80% of its filled states, over all its element's atoms, and its marks are the means around their 10% and 90% points. Its count includes its share of the bonds, so a formally empty shell has one too.", "Energies are from the Fermi level, and states are counted down to −12 eV, or −17 for Ti 3d and Al 3p. A shell may have gaps between its marks, so its centre is a mean and needn't be a level. Weight in a distant band can pull a mark far out, and the centre too.", "Densities of states are of both spins, and are converged to about 5%, except beside narrow peaks and in dips. Those at the Fermi level are averaged over about 0.1 eV, so beside a steep edge they take in its tail.", "The rest of the states lies in shells that aren't named, such as most elements' outer s, or in no orbital, as between the atoms. Most metals' empty p shells aren't projected on, so their neighbours' counts and shares take in part of that weight.", "These states are calculated without spin–orbit coupling, which would split Au 5d.", "The remaining notes are on the crystal's structure and ground state.", "r²SCAN can give a metal moments that are too large, or that the real one lacks, and can choose the wrong order."], "values": {"filled_shells": {"Ti 3d": {"electrons_per_atom": 2.8, "centre_eV": -2.16, "lower_mark_eV": -6.1, "upper_mark_eV": -0.2}, "Au 5d": {"electrons_per_atom": 9.7, "centre_eV": -4.97, "lower_mark_eV": -6.7, "upper_mark_eV": -3.2}, "Al 3p": {"electrons_per_atom": 2.5, "centre_eV": -4.48, "lower_mark_eV": -7.9, "upper_mark_eV": -0.8}}, "states_at_the_fermi_level_per_eV_per_atom": 0.32, "mean_states_per_eV_per_atom_in_ranges_from_the_fermi_level": {"−1.5 to 0 eV": 0.36, "−0.3 to 0 eV": 0.39, "0 to 0.3 eV": 0.35, "0 to 1.5 eV": 0.54}, "shares_at_the_fermi_level_percent": {"Ti 3d": 37, "Au 5d": 15, "Al 3p": 13, "the rest": 34}, "states_at_the_fermi_level_per_eV_per_atom_of_its_element": {"Ti 3d": 1.31, "Au 5d": 0.068, "Al 3p": 0.24}}, "structure": {"cell": {"a": 8.261, "b": 10.868, "c": 4.401, "beta": 101.91}, "sites": [["Ti", "2a", 0, 0, 0], ["Au", "4g", 0, 0.2505, 0], ["Au", "4i", 0.3375, 0, 0.0672], ["Au", "8j", 0.176, 0.1321, 0.5417], ["Al", "4h", 0, 0.3636, 0.5]], "relaxed_in": "r²SCAN", "starting_structure": "a calculated one from the Alexandria database"}, "ground_state": {"method": "r²SCAN", "program": "our DFT code", "energy_above_hull_meV_per_atom": 89, "magnetic_order": "antiferromagnetic"}, "notes_on_the_results": {"notes": ["Within 1.5 eV of the Fermi level the density of states, per eV and atom and averaged over about 0.1 eV, is highest (0.74) at +0.75 eV. Within 1.5 eV of the Fermi level it is lowest (0.29) at −1.40 eV."]}, "run_times": {"this_property": ["Our DFT code, r²SCAN single point with density of states (22 atoms, 160 k-points, 720-point k-mesh for the density of states, spin-polarised): 11 min on 16 vCPUs (Intel Xeon)."]}}